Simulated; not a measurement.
{"formula": "Ti4O7", "space_group": "P-1", "property": "relaxed structure and ground state", "method": {"name": "optB88-vdW", "program": "VASP 6.6.1", "in_general": "The crystal is relaxed with density functional theory in VASP, a plane-wave PAW code, using optB88-vdW, a nonlocal van der Waals functional, with spin. DFT starts from a learned potential's guess (PET-MAD or PET-OMat) where that lies near the starting structure, and from the starting structure too where the guess goes far. A few collinear magnetic orders are tried wherever a moment survives, and the relaxation keeps the starting symmetry unless such an order lowers it. All this is at 0 K, for perfectly ordered crystals, without zero-point energy, spin–orbit coupling or a Hubbard U. VASP gives the energies, forces and stresses, and our own optimiser moves the atoms and the cell, with the stress corrected for the finite cutoff.", "caveats": ["The ground state's runs didn't search the filling of the open d or f shell, so a state of lower energy, perhaps with a gap, may have been missed."]}, "values": {"volume_Å3_per_atom": 10.63, "density_g_per_cm3": 4.31, "formation_energy_eV_per_atom": -3.275, "band_gap_eV": 0.0, "magnetic_order": "ferromagnetic", "net_spin_moment_μB_per_formula_unit": 0.82, "largest_atomic_spin_moment_μB": 0.27}, "structure": {"cell": {"a": 5.601, "b": 6.916, "c": 7.14, "alpha": 64.26, "beta": 71.31, "gamma": 75.31}, "sites": [["Ti", "2i", 0.1842, 0.096, 0.2637], ["Ti", "2i", 0.1875, 0.0972, 0.7607], ["Ti", "2i", 0.2834, 0.6234, 0.5926], ["Ti", "2i", 0.2847, 0.6326, 0.0836], ["O", "2i", 0.0259, 0.1739, 0.5186], ["O", "2i", 0.0863, 0.3852, 0.7661], ["O", "2i", 0.1728, 0.7781, 0.7983], ["O", "2i", 0.2064, 0.9472, 0.0668], ["O", "2i", 0.3538, 0.3361, 0.0863], ["O", "2i", 0.3895, 0.5333, 0.3473], ["O", "2i", 0.4649, 0.8957, 0.3725]], "relaxed_in": "optB88-vdW", "starting_structure": "a measured one from the Crystallography Open Database", "before_relaxation": {"space_group": "P-1", "cell": {"a": 5.594, "b": 6.913, "c": 7.13, "alpha": 64.09, "beta": 70.98, "gamma": 75.32}, "sites": [["Ti", "2i", 0.1813, 0.0987, 0.2582], ["Ti", "2i", 0.1875, 0.1005, 0.7573], ["Ti", "2i", 0.2826, 0.6281, 0.5915], ["Ti", "2i", 0.2828, 0.6319, 0.0892], ["O", "2i", 0.0271, 0.1692, 0.5218], ["O", "2i", 0.0862, 0.3862, 0.7631], ["O", "2i", 0.1762, 0.7792, 0.8001], ["O", "2i", 0.2091, 0.9468, 0.0622], ["O", "2i", 0.3536, 0.3404, 0.083], ["O", "2i", 0.3915, 0.5318, 0.3456], ["O", "2i", 0.4602, 0.8956, 0.373]]}}, "measured": ["Measured at an unlisted temperature: a = 5.594 Å, b = 6.913 Å, c = 7.130 Å, α = 64.09°, β = 70.98° and γ = 75.32° (Hodeau and Marezio, Journal of Solid State Chemistry, 1979; COD 1008049). The relaxed volume is 0.6% larger. In the measured cell, the relaxed fractional coordinates put every atom within 0.05 Å of its measured place."], "notes_on_the_results": {"notes": ["Relaxed Ti₄O₇: space group P-1, 22 atoms in the primitive cell, 10.63 Å³ per atom, 4.31 g/cm³", "Neighbours: Ti1, Ti2, Ti3 and Ti4 have 6 O at 1.86 to 2.18 Å [TiO₆ octahedron, uneven bonds, angles 77 to 104°]. O1, O3 and O4 have 4 Ti at 1.99 to 2.18 Å. O2, O5, O6 and O7 have 3 Ti at 1.86 to 2.10 Å. The shortest Ti–Ti distance is 2.83 Å.", "Formation energy: −3.275 eV per atom, from hcp Ti (space group P6_3/mmc) and O₂ molecules.", "Magnetism: undecided, since the lowest states are too close to rank with confidence. One has opposed spins and no net moment, and the results here are for another, which is ferromagnetic, with a net moment of 0.82 μB per formula unit (μ₀M = 0.082 T). The moments within atomic spheres, whose radii are about 0.4 of each atom's shortest bond and so grow with it, are Ti1 0.06, Ti2 0.06, Ti3 0.18, Ti4 0.27 μB.", "This is the lowest state found from eight collinear starts. On the structure relaxed from parallel spins, rougher runs with fewer k-points give the states these energies in meV per magnetic atom, by the share of Ti4–Ti4 pairs that are opposed: parallel, 0; all at 5.50 Å (0.2 μB on only half of the Ti), +4.2; no moments, +11.3. With the full k-points, and relaxed only where that promised a gain, the best other state lies 3.9 meV per magnetic atom higher. The atoms that count as magnetic here are half of the Ti.", "Band gap (optB88-vdW): none, so it is a metal. The density of states at the Fermi level, averaged over about 0.1 eV, is 0.45 per eV per atom. Its spin polarisation is 30%, in favour of the majority spin."]}, "run_times": {"this_calculation": ["The learned potential PET-MAD, first guess at the structure, which DFT may not use (22 atoms): 12 s on 4 vCPUs (AMD EPYC).", "VASP, optB88-vdW single point, 13 runs: from 2.0 min (22 atoms, 60 k-points, light settings) to 53 min (44 atoms, 105 k-points, spin-polarised) on 32 vCPUs, summing to 2.2 h.", "The learned potential PET-OMat, finite-difference Hessian to precondition DFT's relaxation, 2 runs (22 atoms): 14 to 15 s each on 4 vCPUs (AMD EPYC).", "VASP, optB88-vdW relaxation, 2 runs (22 atoms, 100 k-points, 5 steps): 23 min and 36 min (spin-polarised) on 32 vCPUs (AMD EPYC).", "VASP, optB88-vdW single point with band energies (22 atoms, 210 k-points, bands at 294 k-points, spin-polarised): 34 min on 32 vCPUs (AMD EPYC).", "Together these used 120 vCPU-hours."]}}